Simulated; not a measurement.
{"formula": "Ba3ZnAl4", "space_group": "Pmmn", "property": "surface energy and work function", "of": {"face": "(0 1 0)", "termination": "Ba, with Al at 1.82 Å beneath it as cut"}, "method": {"name": "r²SCAN on a slab", "program": "dft", "known_error": "In our r²SCAN tests, work functions were 0.2 eV too low on average and up to 0.7 (37 faces of 16 crystals), and five elements' mean surface energies within 21% of measurement; compounds' are untested."}, "notes": ["The surface stress is rough: in our test on one face of a metal, it went from 0.8 to 1.9 N/m with the mesh and the thickness.", "The cut parts a slightly buckled plane of atoms, and a face that ends in the whole plane can have very different values.", "The cut breaks 20.5 Ba–Al (3.72 to 3.80 Å) and 10.3 Ba–Ba (3.90 to 3.92 Å) bonds per nm², for the two new faces together.", "The slab is bare and stoichiometric. A learned potential (PET-OMat) chose its cut and starting positions, from which r²SCAN relaxed it. A reconstruction may have been missed, and no other thickness was tried."], "caution": "Some of these results are doubtful; see the notes after them.", "values": {"surface_energy_J_per_m2": 0.52, "work_function_eV": 1.63, "tensile_surface_stress_averaged_over_directions_N_per_m": 0.7, "outer_atoms_move_out_from_slab_middle_A": {"Ba": -0.27}}, "structure": {"origin_choice": 2, "cell": {"a": 6.22, "b": 12.941, "c": 6.259}, "sites": [["Ba", "2a", 0.25, 0.25, 0.0268], ["Ba", "4e", 0.25, 0.5034, 0.6904], ["Zn", "2b", 0.25, 0.75, 0.8213], ["Al", "4e", 0.25, 0.6439, 0.1898], ["Al", "4f", 0.5094, 0.25, 0.5237]], "relaxed_in": "r²SCAN", "starting_structure": "a calculated one from the Alexandria database", "slab": {"atoms": 16, "thickness_A": 12.9, "surface_cell": {"a": 6.22, "b": 6.26, "gamma": 90.0}}}, "ground_state": {"method": "r²SCAN", "program": "dft", "energy_above_hull_meV_per_atom": 18, "magnetic_order": "none"}, "notes_on_the_results": {"notes": ["Those differ slightly, which adds to the error of any difference between the runs, and can by itself fail a check."]}, "run_times": {"this_property": ["The learned potential PET-OMat, first guess at the structure, which DFT may not use (16 atoms): 18 s on 4 vCPUs (Intel Xeon).", "The learned potential PET-OMat, screening and relaxations of candidate slabs, 3 runs (at most 112 atoms): from 54 s (1 face) to 6.8 min (13 faces) on 16 vCPUs, summing to 9.3 min.", "r²SCAN relaxation in a fixed cell (16 atoms, 36 k-points, cell with vacuum, 5 steps): 68 s on 4 vCPUs (Intel Xeon 6975P-C).", "r²SCAN relaxation in a fixed cell, 3 runs (32 atoms, 18 k-points, cell with vacuum): from 51 s (7 steps) to 63 s (6 steps) on 16 vCPUs (Intel Xeon), summing to 2.9 min.", "r²SCAN single point (16 atoms, 81 k-points, cell with vacuum): 2.1 min on 4 vCPUs (Intel Xeon Platinum 8488C).", "r²SCAN single point, 2 runs (16 atoms): 66 s (495 k-points) and 2.0 min (486 k-points) on 4 vCPUs (Intel Xeon).", "r²SCAN single point, 4 runs: from 19 s to 50 s (both of those: 32 atoms, 45 k-points, cell with vacuum) on 16 vCPUs, summing to 2.3 min.", "Together these used 4.3 vCPU-hours.", "These runs were for 4 cuts of its faces together."]}}